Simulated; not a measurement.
{"material": "Ca on AlAs(001)", "family": "semiconductors under one contact", "design": {"semiconductor": "AlAs", "face": "(001)", "contact": "Ca"}, "name": "Ca on AlAs(001)", "semiconductor": "AlAs", "semiconductor_face": "(001)", "contact": "Ca", "contact_structure": "fcc", "contact_space_group": "Fm-3m", "spin": "none, so any magnetic order is left out", "terminating_element": null, "segregated_element": null, "method": "Periodic cells of alternating semiconductor and contact, each with two interfaces and its own orientation of the contact, which takes the strain. The learned potential PET-MAD chose each cell's endings and arrangement. Our DFT code then relaxed all but the semiconductor's middle in r²SCAN (PAW, 480 eV). A barrier joins r²SCAN's Fermi level to the bulk's HSE06 band edges through the electrostatic potential in that middle, with spin–orbit coupling in the valence edge. It and the interface energy are means of the cell's two interfaces. The interface energy is against the bulk semiconductor and the strained contact, whose strain energy is the learned potential's, at the chemical potentials given, which are in the middle of any range that is left free, and against the pure element for any added atoms. That with no reservoir has each cell at the potentials that favour it least, of those that the two crystals allow. A relaxation has settled once its forces are under 0.12 eV/Å and the next step promises under 0.03 eV, or once they are under 0.35 eV/Å and two steps have gained under 0.03 eV.", "check_against_measurements": {"summary": "The calculated electron barriers were compared with 84 published values, for cleanly laid metals and a few silicides on 16 semiconductors, and their difference between two semiconductors under one contact was 0.42 eV off (root mean square), or 0.38 eV without two partly finished cases. Diamond, SiC, GaN and ZnO were then set aside, as their barriers had been 0.6 to 1.2 eV off in separate checks of changing the contact, and on the other eleven it was 0.30 eV off, against 0.58 eV for predicting none, with barriers that were 0.16 eV too low on average, and nearly 0.4 eV on ZnS, ZnTe and CdTe. The difference between two contacts on one III–V crystal was worse than predicting none, and so was that between two nitrides or other such compounds on Si or Ge. On Ge, counting a later comparison, six of the seven contacts that were calculated under 0.35 eV measure 0.49 to 0.60. The ordered alloys, InAs, GaSb, AlSb, AlP, BP, BAs, BeTe, CdSe, the polar faces of CdS, compound contacts on any of these but Si and Ge, hole barriers, interface energies and the effect of changing the face are unchecked.", "properties": {"electron barrier": {"bar": "missed, with an error in a change of 0.42 eV, against a bar of 0.40 and 1.50 for predicting no change, once two partly finished cases are counted", "least_change_taken_as_resolved": "0.45 eV"}}, "failed": {"a barrier's change between two contacts on one III–V crystal": "an error in a change of 0.22 eV, against a bar of 0.40 and 0.17 for predicting no change", "a barrier's change between two nitrides or other such compounds on Si or Ge": "an error in a change of 0.36 eV, against a bar of 0.40 and 0.26 for predicting no change"}}, "notes": ["arsenic's chemical potential is against its layers as r²SCAN relaxed them, which lie much further apart than in grey arsenic", "every interface is clean and at 0 K; the search lets the outer 3 to 4 Å of each crystal mix, which for a reactive metal can take up most or all of the contact, as that may be only 11 Å thick", "the search is short and can miss the lowest arrangement, and the barriers have no image lowering or band bending", "the k-mesh is shifted to leave out the zone's centre, so states at a band's very edge aren't sampled; a negative barrier means that the Fermi level lies in the band, and its size is rough", "VASP supplied the band edges' small steps from the k-mesh to the true extrema, and the spin–orbit shift"], "caution": "Some of these results are doubtful; see the notes after them.", "electron_barrier_eV": 0.03, "hole_barrier_eV": 1.96, "hse06_band_gap_eV": 1.99, "interface_energy_J_per_m2": -2.31, "interface_energy_with_no_reservoir_J_per_m2": -1.75, "values_are": "means over the cells", "cells_without_a_result": 0, "barrier_standard_error_eV": 0.08, "barrier_standard_error_is": "from the 0.14 eV by which such a contact's cells usually scatter", "chemical_potentials_against_the_elements_eV": {"Al": -0.63, "As": -0.63, "Ca": 0.0}, "cells": [{"contact_face": "(100)", "contact_strains_percent": [1.9, 1.9], "area_angstrom2": 64.4, "formula": "Al32As40Ca22", "electron_barrier_eV": 0.09, "hole_barrier_eV": 1.9, "interface_energy_J_per_m2": -2.33, "rough_electron_barriers_at_the_semiconductors_upper_and_lower_faces_from_the_field_in_its_middle_eV": [0.21, -0.04], "k_mesh": [4, 4, 1], "largest_force_eV_per_angstrom": 0.084, "relaxation_settled": true, "thickest_mixed_layer_angstrom": 3.4, "contact_atoms": 22, "contact_atoms_over_3.6_angstrom_from_the_semiconductors": 2, "structure_from_the_learned_potential": {"lattice_angstrom": [[8.028, 0.0, 0.0], [0.0, 8.028, 0.0], [0.748, 1.991, 37.406]], "species": ["As", "As", "Ca", "Ca", "Ca", "Ca", "Ca", "Ca", "Ca", "Ca", "As", "As", "As", "As", "Al", "Al", "Al", "Al", "As", "As", "As", "As", "Al", "Al", "Al", "Al", "As", "As", "As", "As", "Al", "Al", "Al", "Al", "As", "As", "As", "As", "Al", "Al", "Al", "Al", "As", "As", "As", "As", "Al", "Al", "Al", "Al", "As", "As", "As", "As", "Al", "Al", "Al", "Al", "As", "As", "As", "As", "Al", "Al", "Al", "Al", "As", "As", "As", "As", "Al", "Al", "Al", "Al", "As", "As", "As", "As", "Ca", "Ca", "Ca", "Ca", "Ca", "Ca", "As", "As", "Ca", "Ca", "Ca", "Ca", "Ca", "Ca", "Ca", "Ca"], "cartesian_positions_angstrom": [[1.993, 4.02, -15.201], [1.992, 0.006, -15.203], [7.985, 6.026, -15.324], [7.985, 2.014, -15.323], [4.004, 2.01, -15.07], [4.005, 6.025, -15.07], [6.05, 4.014, -12.403], [6.05, 8.027, -12.403], [1.975, 4.012, -12.355], [1.975, 8.026, -12.356], [4.023, 6.018, -11.57], [4.023, 2.004, -11.57], [8.015, 6.019, -11.512], [8.015, 2.005, -11.513], [6.01, 6.02, -9.931], [2.017, 6.02, -9.937], [2.017, 2.006, -9.937], [6.01, 2.006, -9.932], [6.013, 8.026, -8.536], [6.013, 4.012, -8.536], [2.015, 8.027, -8.537], [2.015, 4.013, -8.538], [8.027, 0.0, -7.099], [8.027, 4.014, -7.099], [4.016, 0.0, -7.087], [4.016, 4.014, -7.087], [4.013, 6.02, -5.694], [4.013, 2.006, -5.694], [8.028, 6.02, -5.701], [8.028, 2.006, -5.701], [6.021, 2.007, -4.257], [6.021, 6.021, -4.257], [2.007, 2.007, -4.257], [2.007, 6.021, -4.257], [6.021, 4.014, -2.838], [6.021, 0.0, -2.838], [2.007, 4.014, -2.838], [2.007, 0.0, -2.838], [0.0, 0.0, -1.419], [0.0, 4.014, -1.419], [4.014, 0.0, -1.419], [4.014, 4.014, -1.419], [0.0, 2.007, 0.0], [0.0, 6.021, 0.0], [4.014, 2.007, 0.0], [4.014, 6.021, 0.0], [2.007, 6.021, 1.419], [2.007, 2.007, 1.419], [6.021, 6.021, 1.419], [6.021, 2.007, 1.419], [2.007, 0.0, 2.838], [2.007, 4.014, 2.838], [6.021, 0.0, 2.838], [6.021, 4.014, 2.838], [4.014, 4.014, 4.257], [4.014, 0.0, 4.257], [8.028, 4.014, 4.257], [8.028, 0.0, 4.257], [4.051, 6.02, 5.707], [4.052, 2.006, 5.709], [7.988, 6.02, 5.68], [7.989, 2.006, 5.679], [1.99, 2.007, 7.006], [1.991, 6.021, 7.005], [6.041, 2.006, 7.183], [6.037, 6.019, 7.182], [1.973, 0.0, 8.408], [1.973, 4.014, 8.408], [6.059, -0.003, 8.655], [6.059, 4.013, 8.655], [3.876, 4.016, 9.873], [3.876, 0.001, 9.873], [0.16, 0.001, 10.01], [0.16, 4.014, 10.01], [3.91, 6.023, 11.429], [3.911, 2.009, 11.428], [0.109, 6.02, 11.619], [0.108, 2.007, 11.618], [5.948, 4.015, 12.009], [5.948, 8.028, 12.009], [2.2, 4.014, 12.954], [2.2, 0.002, 12.954], [7.436, 2.012, 14.552], [7.436, 6.027, 14.552], [2.289, 6.018, 15.422], [2.291, 2.005, 15.424], [0.857, 8.03, 16.983], [0.856, 4.015, 16.983], [4.411, 8.024, 16.189], [4.412, 4.011, 16.188], [6.554, 6.002, 19.275], [6.556, 1.987, 19.275], [2.772, 6.039, 19.364], [2.774, 2.021, 19.36]]}, "structure_relaxed_in_r2scan": {"lattice_angstrom": [[8.028, 0.0, 0.0], [0.0, 8.028, 0.0], [0.676, 2.005, 37.48]], "species": ["As", "As", "Ca", "Ca", "Ca", "Ca", "Ca", "Ca", "Ca", "Ca", "As", "As", "As", "As", "Al", "Al", "Al", "Al", "As", "As", "As", "As", "Al", "Al", "Al", "Al", "As", "As", "As", "As", "Al", "Al", "Al", "Al", "As", "As", "As", "As", "Al", "Al", "Al", "Al", "As", "As", "As", "As", "Al", "Al", "Al", "Al", "As", "As", "As", "As", "Al", "Al", "Al", "Al", "As", "As", "As", "As", "Al", "Al", "Al", "Al", "As", "As", "As", "As", "Al", "Al", "Al", "Al", "As", "As", "As", "As", "Ca", "Ca", "Ca", "Ca", "Ca", "Ca", "As", "As", "Ca", "Ca", "Ca", "Ca", "Ca", "Ca", "Ca", "Ca"], "cartesian_positions_angstrom": [[1.981, 4.016, -15.205], [1.981, 0.002, -15.206], [7.966, 6.022, -15.42], [7.966, 2.009, -15.42], [4.031, 2.008, -15.245], [4.032, 6.022, -15.245], [6.042, 4.015, -12.499], [6.042, 8.029, -12.499], [1.984, 4.015, -12.393], [1.984, 8.029, -12.394], [4.015, 6.022, -11.494], [4.015, 2.008, -11.494], [8.02, 6.022, -11.46], [8.02, 2.008, -11.46], [6.011, 6.021, -9.939], [2.01, 6.021, -9.908], [2.01, 2.007, -9.908], [6.011, 2.007, -9.939], [6.014, 8.028, -8.525], [6.014, 4.014, -8.526], [2.009, 8.028, -8.504], [2.009, 4.014, -8.504], [8.02, 0.0, -7.106], [8.02, 4.014, -7.106], [4.018, 0.0, -7.098], [4.018, 4.014, -7.098], [4.015, 6.021, -5.675], [4.015, 2.007, -5.675], [8.025, 6.021, -5.679], [8.025, 2.007, -5.679], [6.021, 2.007, -4.257], [6.021, 6.021, -4.257], [2.007, 2.007, -4.257], [2.007, 6.021, -4.257], [6.021, 4.014, -2.838], [6.021, 0.0, -2.838], [2.007, 4.014, -2.838], [2.007, 0.0, -2.838], [0.0, 0.0, -1.419], [0.0, 4.014, -1.419], [4.014, 0.0, -1.419], [4.014, 4.014, -1.419], [0.0, 2.007, 0.0], [0.0, 6.021, 0.0], [4.014, 2.007, 0.0], [4.014, 6.021, 0.0], [2.007, 6.021, 1.419], [2.007, 2.007, 1.419], [6.021, 6.021, 1.419], [6.021, 2.007, 1.419], [2.007, 0.0, 2.838], [2.007, 4.014, 2.838], [6.021, 0.0, 2.838], [6.021, 4.014, 2.838], [4.014, 4.014, 4.257], [4.014, 0.0, 4.257], [8.028, 4.014, 4.257], [8.028, 0.0, 4.257], [4.052, 6.021, 5.685], [4.053, 2.007, 5.685], [7.988, 6.021, 5.666], [7.988, 2.007, 5.665], [1.994, 2.007, 7.018], [1.994, 6.021, 7.018], [6.036, 2.006, 7.193], [6.035, 6.02, 7.193], [1.974, 0.0, 8.403], [1.974, 4.014, 8.403], [6.056, -0.0, 8.63], [6.056, 4.013, 8.63], [3.882, 4.014, 9.876], [3.882, 0.0, 9.876], [0.155, 0.0, 10.013], [0.155, 4.014, 10.013], [3.899, 6.021, 11.387], [3.899, 2.007, 11.387], [0.098, 6.021, 11.586], [0.097, 2.007, 11.586], [5.949, 4.014, 12.069], [5.949, 8.027, 12.069], [2.164, 4.012, 13.027], [2.164, -0.001, 13.027], [7.44, 2.007, 14.562], [7.44, 6.021, 14.562], [2.334, 6.02, 15.421], [2.334, 2.007, 15.422], [0.84, 8.027, 16.96], [0.84, 4.013, 16.961], [4.461, 8.026, 16.235], [4.461, 4.013, 16.237], [6.563, 6.019, 19.242], [6.566, 2.005, 19.243], [2.768, 6.019, 19.4], [2.77, 2.005, 19.399]]}}, {"contact_face": "(110)", "contact_strains_percent": [1.9, -3.9], "area_angstrom2": 64.4, "formula": "Al32As40Ca21", "electron_barrier_eV": -0.07, "hole_barrier_eV": 2.07, "interface_energy_J_per_m2": -2.32, "k_mesh": [6, 2, 1], "largest_force_eV_per_angstrom": 0.071, "relaxation_settled": true, "thickest_mixed_layer_angstrom": 3.0, "contact_atoms": 21, "contact_atoms_over_3.6_angstrom_from_the_semiconductors": 1, "structure_from_the_learned_potential": {"lattice_angstrom": [[4.014, 4.014, 0.0], [-8.028, 8.028, 0.0], [4.161, -4.244, 36.664]], "species": ["Ca", "Ca", "As", "As", "Ca", "Ca", "Ca", "Ca", "As", "As", "As", "As", "Al", "Al", "Al", "Al", "As", "As", "As", "As", "Al", "Al", "Al", "Al", "As", "As", "As", "As", "Al", "Al", "Al", "Al", "As", "As", "As", "As", "Al", "Al", "Al", "Al", "As", "As", "As", "As", "Al", "Al", "Al", "Al", "As", "As", "As", "As", "Al", "Al", "Al", "Al", "As", "As", "As", "As", "Al", "Al", "Al", "Al", "As", "As", "As", "As", "Al", "Al", "Al", "Al", "As", "As", "As", "As", "Ca", "Ca", "Ca", "Ca", "As", "Ca", "Ca", "As", "Ca", "Ca", "Ca", "Ca", "Ca", "Ca", "Ca", "Ca", "Ca"], "cartesian_positions_angstrom": [[0.473, 1.87, -15.283], [-4.076, 6.394, -15.221], [2.056, 4.347, -15.417], [-1.713, 8.083, -15.386], [-2.134, 3.924, -12.325], [-2.034, 8.089, -12.431], [2.103, 4.0, -12.46], [-5.998, 8.048, -12.345], [0.025, 2.02, -11.568], [-4.025, 6.034, -11.544], [-4.005, 10.054, -11.503], [-0.056, 5.949, -11.535], [2.03, 5.982, -9.939], [-2.05, 6.025, -9.944], [1.996, 2.029, -9.928], [-2.006, 10.036, -9.916], [-6.015, 8.04, -8.538], [-2.017, 3.999, -8.562], [2.004, 4.009, -8.515], [-1.995, 8.02, -8.533], [-8.017, 8.025, -7.086], [-4.011, 8.034, -7.094], [0.007, 8.02, -7.093], [-0.018, 4.018, -7.095], [-0.003, 2.007, -5.697], [-0.002, 6.016, -5.697], [-4.012, 6.021, -5.702], [-4.013, 10.034, -5.69], [-2.007, 10.034, -4.257], [2.007, 2.007, -4.257], [-2.007, 2.007, -4.257], [-2.007, 6.021, -4.257], [-6.021, 8.028, -2.838], [2.007, 4.014, -2.838], [-2.007, 4.014, -2.838], [-2.007, 8.028, -2.838], [0.0, 8.028, -1.419], [-4.014, 8.028, -1.419], [0.0, 0.0, -1.419], [0.0, 4.014, -1.419], [-4.014, 6.021, 0.0], [-4.014, 10.034, 0.0], [0.0, 2.007, 0.0], [0.0, 6.021, 0.0], [-2.007, 2.007, 1.419], [-2.007, 6.021, 1.419], [-2.007, 10.034, 1.419], [2.007, 2.007, 1.419], [-2.007, 4.014, 2.838], [-2.007, 8.028, 2.838], [-6.021, 8.028, 2.838], [2.007, 4.014, 2.838], [0.0, 0.0, 4.257], [0.0, 4.014, 4.257], [-4.014, 4.014, 4.257], [-4.014, 8.028, 4.257], [-0.004, 2.007, 5.7], [-0.005, 6.018, 5.703], [-4.015, 6.019, 5.696], [-4.009, 10.033, 5.699], [2.002, 6.015, 7.096], [2.009, 2.001, 7.091], [-2.017, 6.025, 7.093], [-2.006, 10.026, 7.095], [-6.011, 8.019, 8.542], [2.008, 4.004, 8.541], [-2.022, 8.023, 8.553], [-2.036, 4.016, 8.537], [-4.018, 8.032, 9.959], [4.026, 4.006, 9.922], [-0.017, 8.02, 9.95], [-0.017, 4.02, 9.907], [-4.011, 10.039, 11.564], [-4.025, 6.012, 11.591], [-0.024, 6.017, 11.536], [-0.003, 2.003, 11.512], [-2.021, 8.011, 12.413], [-6.043, 8.066, 12.402], [1.987, 4.034, 12.31], [-1.988, 3.962, 12.346], [-2.212, 8.133, 15.393], [-3.949, 5.864, 14.856], [0.066, 1.973, 15.013], [-1.946, 3.909, 15.228], [-4.077, 10.203, 14.746], [-0.055, 6.036, 15.306], [-2.169, 8.021, 18.326], [2.242, -0.016, 16.942], [-1.689, 3.74, 18.11], [-6.37, 7.19, 20.23], [2.391, 3.618, 18.349], [0.263, 5.916, 21.126], [-4.24, 9.447, 22.102]]}, "structure_relaxed_in_r2scan": {"lattice_angstrom": [[4.014, 4.014, 0.0], [-8.028, 8.028, 0.0], [3.936, -4.288, 36.587]], "species": ["Ca", "Ca", "As", "As", "Ca", "Ca", "Ca", "Ca", "As", "As", "As", "As", "Al", "Al", "Al", "Al", "As", "As", "As", "As", "Al", "Al", "Al", "Al", "As", "As", "As", "As", "Al", "Al", "Al", "Al", "As", "As", "As", "As", "Al", "Al", "Al", "Al", "As", "As", "As", "As", "Al", "Al", "Al", "Al", "As", "As", "As", "As", "Al", "Al", "Al", "Al", "As", "As", "As", "As", "Al", "Al", "Al", "Al", "As", "As", "As", "As", "Al", "Al", "Al", "Al", "As", "As", "As", "As", "Ca", "Ca", "Ca", "Ca", "As", "Ca", "Ca", "As", "Ca", "Ca", "Ca", "Ca", "Ca", "Ca", "Ca", "Ca", "Ca"], "cartesian_positions_angstrom": [[0.369, 2.065, -15.557], [-3.945, 6.365, -15.413], [2.13, 4.338, -15.366], [-1.671, 8.132, -15.354], [-2.17, 3.908, -12.37], [-2.024, 8.083, -12.475], [2.117, 3.993, -12.5], [-6.014, 8.048, -12.473], [0.022, 2.016, -11.471], [-4.034, 6.042, -11.47], [-4.008, 10.035, -11.438], [-0.071, 5.933, -11.513], [2.007, 5.983, -9.93], [-2.043, 6.014, -9.935], [2.0, 2.002, -9.914], [-2.012, 10.055, -9.904], [-6.024, 8.036, -8.488], [-2.028, 3.996, -8.531], [2.002, 4.003, -8.502], [-2.006, 8.022, -8.521], [-8.031, 8.029, -7.084], [-4.008, 8.025, -7.094], [-0.007, 8.018, -7.097], [-0.018, 4.01, -7.105], [-0.004, 2.011, -5.674], [-0.004, 6.014, -5.677], [-4.013, 6.015, -5.678], [-4.013, 10.032, -5.673], [-2.007, 10.034, -4.257], [2.007, 2.007, -4.257], [-2.007, 2.007, -4.257], [-2.007, 6.021, -4.257], [-6.021, 8.028, -2.838], [2.007, 4.014, -2.838], [-2.007, 4.014, -2.838], [-2.007, 8.028, -2.838], [0.0, 8.028, -1.419], [-4.014, 8.028, -1.419], [0.0, 0.0, -1.419], [0.0, 4.014, -1.419], [-4.014, 6.021, 0.0], [-4.014, 10.034, 0.0], [0.0, 2.007, 0.0], [0.0, 6.021, 0.0], [-2.007, 2.007, 1.419], [-2.007, 6.021, 1.419], [-2.007, 10.034, 1.419], [2.007, 2.007, 1.419], [-2.007, 4.014, 2.838], [-2.007, 8.028, 2.838], [-6.021, 8.028, 2.838], [2.007, 4.014, 2.838], [0.0, 0.0, 4.257], [0.0, 4.014, 4.257], [-4.014, 4.014, 4.257], [-4.014, 8.028, 4.257], [0.006, 2.008, 5.673], [0.005, 6.02, 5.675], [-4.013, 6.02, 5.674], [-4.009, 10.034, 5.672], [2.015, 6.025, 7.093], [2.015, 2.001, 7.093], [-2.005, 6.018, 7.091], [-2.005, 10.028, 7.095], [-6.006, 8.02, 8.51], [2.039, 4.013, 8.495], [-2.017, 8.021, 8.509], [-2.004, 4.018, 8.51], [-4.012, 8.026, 9.943], [4.037, 4.009, 9.924], [-0.011, 8.031, 9.911], [0.032, 4.014, 9.886], [-3.995, 10.045, 11.502], [-4.034, 6.0, 11.492], [0.009, 6.017, 11.429], [0.035, 2.016, 11.433], [-2.023, 7.987, 12.448], [-6.017, 8.093, 12.486], [2.039, 4.049, 12.45], [-1.97, 3.973, 12.351], [-2.194, 8.008, 15.322], [-3.995, 5.832, 15.169], [0.133, 1.917, 15.309], [-1.935, 3.826, 15.161], [-3.891, 10.304, 15.095], [-0.02, 5.937, 15.36], [-1.818, 7.97, 18.238], [2.703, 0.26, 17.422], [-1.864, 3.878, 18.065], [-6.929, 6.991, 19.964], [2.112, 3.872, 18.24], [0.126, 5.926, 20.977], [-4.505, 9.315, 21.897]]}}, {"contact_face": "(100)", "contact_strains_percent": [1.9, 1.9], "area_angstrom2": 80.6, "formula": "Al40As47Ca30", "electron_barrier_eV": 0.08, "hole_barrier_eV": 1.91, "interface_energy_J_per_m2": -2.29, "k_mesh": [4, 4, 1], "largest_force_eV_per_angstrom": 0.118, "relaxation_settled": true, "thickest_mixed_layer_angstrom": 6.9, "contact_atoms": 30, "contact_atoms_over_3.6_angstrom_from_the_semiconductors": 1, "structure_from_the_learned_potential": {"lattice_angstrom": [[4.014, 8.028, 0.0], [-8.028, 4.014, 0.0], [1.675, -3.842, 37.901]], "species": ["As", "Ca", "As", "Ca", "Ca", "Ca", "As", "Ca", "As", "As", "As", "Ca", "Ca", "Ca", "Ca", "Ca", "Al", "Al", "Al", "Al", "Al", "As", "As", "As", "As", "As", "Al", "Al", "Al", "Al", "Al", "As", "As", "As", "As", "As", "Al", "Al", "Al", "Al", "Al", "As", "As", "As", "As", "As", "Al", "Al", "Al", "Al", "Al", "As", "As", "As", "As", "As", "Al", "Al", "Al", "Al", "Al", "As", "As", "As", "As", "As", "Al", "Al", "Al", "Al", "Al", "As", "As", "As", "As", "As", "Al", "Al", "Al", "Al", "Al", "As", "As", "As", "As", "As", "Al", "Al", "Al", "Al", "Al", "Ca", "Ca", "Ca", "Ca", "Ca", "As", "As", "As", "Ca", "Ca", "As", "Ca", "Ca", "Ca", "As", "Ca", "Ca", "Ca", "Ca", "Ca", "As", "Ca", "Ca", "Ca", "Ca", "Ca"], "cartesian_positions_angstrom": [[0.072, 10.517, -17.477], [0.254, 10.346, -14.619], [0.186, 7.543, -14.909], [1.546, 1.334, -13.759], [-2.824, 7.887, -14.497], [-0.619, 4.854, -14.546], [-5.807, 8.063, -13.946], [2.786, 6.874, -13.952], [-2.162, 10.391, -12.417], [-1.659, 1.789, -12.352], [-2.066, 6.054, -12.255], [-3.816, 4.157, -11.315], [0.006, 8.012, -12.06], [0.166, 3.855, -11.374], [-4.04, 8.131, -11.212], [3.964, 7.947, -10.654], [1.547, 6.113, -10.006], [-2.572, 1.884, -9.903], [-5.912, 5.964, -10.064], [-1.332, 10.008, -9.931], [-1.249, 6.093, -9.876], [-1.996, 4.002, -8.664], [1.994, 8.024, -8.436], [1.974, 4.0, -8.614], [-2.046, 8.053, -8.606], [-5.971, 3.976, -8.528], [-0.056, 8.043, -7.062], [-0.008, 3.98, -7.144], [4.046, 8.015, -7.045], [-4.068, 8.036, -7.141], [-3.961, 4.044, -7.106], [0.004, 10.063, -5.692], [-4.008, 6.046, -5.713], [-4.014, 10.01, -5.695], [0.008, 2.011, -5.693], [-0.016, 5.995, -5.717], [2.007, 6.021, -4.257], [-2.007, 2.007, -4.257], [-2.007, 6.021, -4.257], [-2.007, 10.034, -4.257], [-6.021, 6.021, -4.257], [2.007, 8.028, -2.838], [-2.007, 4.014, -2.838], [-2.007, 8.028, -2.838], [-6.021, 4.014, -2.838], [2.007, 4.014, -2.838], [-4.014, 8.028, -1.419], [4.014, 8.028, -1.419], [0.0, 4.014, -1.419], [0.0, 8.028, -1.419], [-4.014, 4.014, -1.419], [-4.014, 10.034, 0.0], [0.0, 2.007, 0.0], [0.0, 6.021, 0.0], [-4.014, 2.007, 0.0], [-4.014, 6.021, 0.0], [-2.007, 6.021, 1.419], [-2.007, 10.034, 1.419], [-6.021, 6.021, 1.419], [2.007, 6.021, 1.419], [-2.007, 2.007, 1.419], [-2.007, 8.028, 2.838], [-6.021, 4.014, 2.838], [2.007, 4.014, 2.838], [2.007, 8.028, 2.838], [-2.007, 4.014, 2.838], [0.0, 4.014, 4.257], [0.0, 8.028, 4.257], [-4.014, 4.014, 4.257], [-4.014, 8.028, 4.257], [0.0, 0.0, 4.257], [-0.023, 6.021, 5.72], [-3.992, 2.002, 5.71], [-4.031, 6.021, 5.692], [-3.99, 10.027, 5.69], [-0.001, 2.017, 5.699], [2.022, 6.029, 7.074], [-6.03, 5.996, 7.088], [-1.987, 2.028, 7.116], [-1.982, 10.022, 7.102], [-2.053, 6.021, 7.118], [2.103, 8.019, 8.546], [-5.994, 3.997, 8.548], [-6.01, 8.023, 8.567], [-2.03, 8.032, 8.594], [-2.053, 4.038, 8.613], [0.038, 4.848, 9.822], [-3.923, 11.339, 9.904], [-4.048, 8.696, 9.943], [0.087, 7.617, 9.977], [-4.124, 3.905, 10.172], [-1.844, 1.95, 10.826], [-6.172, 6.247, 10.938], [-2.288, 6.112, 10.961], [-1.643, 9.752, 11.685], [1.936, 6.184, 12.015], [-0.429, 4.132, 12.268], [-7.74, 4.16, 12.248], [-4.041, 7.836, 12.452], [-4.325, 4.612, 13.689], [-1.674, 1.296, 14.4], [-0.545, 9.922, 14.416], [1.452, 3.687, 14.509], [-3.461, 10.205, 14.563], [-0.968, 7.011, 14.541], [1.8, 6.517, 14.826], [-7.025, 5.016, 17.616], [-1.634, 4.059, 17.535], [-3.985, 7.149, 17.542], [1.678, 6.458, 17.588], [-0.769, 9.79, 17.355], [-1.206, 6.902, 17.486], [1.299, 3.771, 20.291], [-1.099, 7.035, 20.39], [-3.478, 10.13, 20.449], [-1.867, 1.412, 20.447], [-4.265, 4.467, 20.878]]}, "structure_relaxed_in_r2scan": {"lattice_angstrom": [[4.014, 8.028, 0.0], [-8.028, 4.014, 0.0], [1.674, -3.791, 37.944]], "species": ["As", "Ca", "As", "Ca", "Ca", "Ca", "As", "Ca", "As", "As", "As", "Ca", "Ca", "Ca", "Ca", "Ca", "Al", "Al", "Al", "Al", "Al", "As", "As", "As", "As", "As", "Al", "Al", "Al", "Al", "Al", "As", "As", "As", "As", "As", "Al", "Al", "Al", "Al", "Al", "As", "As", "As", "As", "As", "Al", "Al", "Al", "Al", "Al", "As", "As", "As", "As", "As", "Al", "Al", "Al", "Al", "Al", "As", "As", "As", "As", "As", "Al", "Al", "Al", "Al", "Al", "As", "As", "As", "As", "As", "Al", "Al", "Al", "Al", "Al", "As", "As", "As", "As", "As", "Al", "Al", "Al", "Al", "Al", "Ca", "Ca", "Ca", "Ca", "Ca", "As", "As", "As", "Ca", "Ca", "As", "Ca", "Ca", "Ca", "As", "Ca", "Ca", "Ca", "Ca", "Ca", "As", "Ca", "Ca", "Ca", "Ca", "Ca"], "cartesian_positions_angstrom": [[0.13, 10.441, -17.533], [0.236, 10.379, -14.692], [0.136, 7.55, -14.878], [1.586, 1.34, -13.796], [-2.861, 7.843, -14.534], [-0.637, 4.841, -14.574], [-5.833, 8.096, -13.844], [2.767, 6.888, -14.012], [-2.188, 10.386, -12.359], [-1.712, 1.804, -12.315], [-2.034, 6.045, -12.193], [-3.846, 4.143, -11.398], [-0.034, 8.051, -12.094], [0.171, 3.841, -11.381], [-4.038, 8.101, -11.225], [3.967, 7.983, -10.654], [1.515, 6.125, -9.914], [-2.558, 1.898, -9.877], [-5.896, 5.966, -10.031], [-1.338, 10.009, -9.878], [-1.286, 6.101, -9.851], [-1.989, 4.011, -8.637], [1.998, 8.037, -8.396], [1.992, 4.009, -8.58], [-2.019, 8.047, -8.544], [-5.971, 3.982, -8.51], [-0.044, 8.039, -7.036], [0.005, 3.972, -7.154], [4.063, 8.009, -7.05], [-4.055, 8.044, -7.139], [-3.962, 4.048, -7.12], [0.005, 10.071, -5.667], [-4.01, 6.043, -5.697], [-4.013, 10.013, -5.666], [0.008, 2.006, -5.677], [-0.012, 5.986, -5.689], [2.007, 6.021, -4.257], [-2.007, 2.007, -4.257], [-2.007, 6.021, -4.257], [-2.007, 10.034, -4.257], [-6.021, 6.021, -4.257], [2.007, 8.028, -2.838], [-2.007, 4.014, -2.838], [-2.007, 8.028, -2.838], [-6.021, 4.014, -2.838], [2.007, 4.014, -2.838], [-4.014, 8.028, -1.419], [4.014, 8.028, -1.419], [0.0, 4.014, -1.419], [0.0, 8.028, -1.419], [-4.014, 4.014, -1.419], [-4.014, 10.034, 0.0], [0.0, 2.007, 0.0], [0.0, 6.021, 0.0], [-4.014, 2.007, 0.0], [-4.014, 6.021, 0.0], [-2.007, 6.021, 1.419], [-2.007, 10.034, 1.419], [-6.021, 6.021, 1.419], [2.007, 6.021, 1.419], [-2.007, 2.007, 1.419], [-2.007, 8.028, 2.838], [-6.021, 4.014, 2.838], [2.007, 4.014, 2.838], [2.007, 8.028, 2.838], [-2.007, 4.014, 2.838], [0.0, 4.014, 4.257], [0.0, 8.028, 4.257], [-4.014, 4.014, 4.257], [-4.014, 8.028, 4.257], [0.0, 0.0, 4.257], [-0.027, 6.025, 5.698], [-4.0, 2.005, 5.688], [-4.026, 6.019, 5.669], [-3.993, 10.026, 5.67], [-0.009, 2.017, 5.667], [2.015, 6.037, 7.064], [-6.035, 5.994, 7.071], [-1.991, 2.046, 7.106], [-1.988, 10.033, 7.11], [-2.056, 6.022, 7.127], [2.089, 8.037, 8.495], [-6.013, 4.013, 8.512], [-6.014, 8.023, 8.502], [-2.038, 8.036, 8.575], [-2.064, 4.031, 8.58], [0.046, 4.816, 9.78], [-3.949, 11.348, 9.866], [-4.081, 8.705, 9.897], [0.087, 7.641, 9.908], [-4.146, 3.807, 10.123], [-1.868, 1.944, 10.866], [-6.167, 6.238, 10.932], [-2.307, 6.078, 10.929], [-1.67, 9.711, 11.697], [1.915, 6.17, 12.05], [-0.394, 4.131, 12.207], [-7.776, 4.157, 12.21], [-4.06, 7.844, 12.376], [-4.327, 4.559, 13.736], [-1.711, 1.277, 14.505], [-0.582, 9.844, 14.346], [1.44, 3.669, 14.554], [-3.47, 10.215, 14.624], [-1.007, 6.95, 14.61], [1.775, 6.485, 14.82], [-7.026, 5.021, 17.64], [-1.542, 4.111, 17.584], [-3.946, 7.144, 17.551], [1.74, 6.514, 17.592], [-0.704, 9.834, 17.318], [-1.152, 6.967, 17.525], [1.344, 3.78, 20.329], [-1.049, 7.016, 20.408], [-3.424, 10.156, 20.433], [-1.868, 1.42, 20.449], [-4.235, 4.454, 20.938]]}}], "notes_on_the_results": {"notes": ["in cells 1, 2 and 3 the two interfaces together are rich in the semiconductor's anions, as the search could choose among a face's endings and add atoms; a real contact with fewer to draw on could have another barrier", "at electron barriers under 0.04 eV the Fermi level is inside r²SCAN's own conduction band, whose electrons may hold the barrier up", "in all of its cells the two crystals have mixed, so the interface isn't abrupt: the barrier there is that of the mixed layer found, and not of the contact's own crystal and face, and the interface energy includes the heat of that reaction, as far as this thin cell and short search let it go", "the search could add or remove atoms at the chemical potentials given, as if from a reservoir, and the interface energy includes what that gained; had the two crystals been their only source, with pure elements left over, the same cells would give −1.75 J/m², or less if those elements reacted in turn", "in cell 2 the thin contact has sheared, changed its structure or lost its order, as most atoms in its middle have left its crystal's sites, and the interface energy includes what that gained"]}, "run_times": ["structure search with the learned potential PET-MAD, 3 runs (93 to 117 atoms): 251 to 519 s each on 16 vCPUs (AMD EPYC, Intel Xeon).", "r²SCAN relaxation in our DFT code, 3 runs (93 to 117 atoms): 89 to 158 s each on 16 vCPUs (AMD EPYC, Intel Xeon).", "r²SCAN single point in our DFT code (94 atoms): 393 s on 16 vCPUs (Intel Xeon).", "r²SCAN single point in our DFT code, 2 runs (93 to 117 atoms): 96 to 145 s each on 16 vCPUs (AMD EPYC, Intel Xeon)."]}